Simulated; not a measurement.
{"formula": "Zr6PdZn", "space_group": "I4/mmm", "property": "orbital make-up of the electronic states", "method": {"name": "r²SCAN, with Löwdin's projections of the states", "program": "our DFT code", "known_error": "In our tests on 61 crystals, our DFT code and VASP agreed within 0.05 eV on a centre and 1 point on a share nine times in ten, but another choice of orbitals often changes a share by 10 to 60% of itself, and typically moves a centre by 0.1 eV, or by 0.3 for an early metal's d and 0.7 for a metal's p."}, "notes": ["Our DFT code projects the states on free atoms' orbitals, made orthogonal by Löwdin's method, and our own script averages over energy, so counts and shares are approximate.", "A shell's centre is the mean energy of the middle 80% of its filled states, over all its element's atoms, and its marks are the means around their 10% and 90% points. Its count includes its share of the bonds, so a formally empty shell has one too.", "In our tests against measurement (in arXiv:1505.05245 and arXiv:2007.11150), r²SCAN put the d states of Zn and Cd 1.6 to 3.2 eV too high.", "Energies are from the Fermi level, and states are counted down to −12 eV, or −17 for Zr 4d and Zn 3d. A shell may have gaps between its marks, so its centre is a mean and needn't be a level. Weight in a distant band can pull a mark far out, and the centre too.", "Densities of states are of both spins, and are converged to about 5%, except beside narrow peaks and in dips. Those at the Fermi level are averaged over about 0.1 eV, so beside a steep edge they take in its tail.", "The rest of the states lies in shells that aren't named, such as most elements' outer s, or in no orbital, as between the atoms. Most metals' empty p shells aren't projected on, so their neighbours' counts and shares take in part of that weight."], "values": {"filled_shells": {"Zr 4d": {"electrons_per_atom": 3.1, "centre_eV": -1.52, "lower_mark_eV": -3.5, "upper_mark_eV": -0.4}, "Pd 4d": {"electrons_per_atom": 9.3, "centre_eV": -3.66, "lower_mark_eV": -4.2, "upper_mark_eV": -2.1}, "Zn 3d": {"electrons_per_atom": 9.9, "centre_eV": -7.42, "lower_mark_eV": -7.5, "upper_mark_eV": -7.4}}, "states_at_the_fermi_level_per_eV_per_atom": 0.59, "mean_states_per_eV_per_atom_in_ranges_from_the_fermi_level": {"−1.5 to 0 eV": 1.02, "−0.3 to 0 eV": 0.71, "0 to 0.3 eV": 0.83, "0 to 1.5 eV": 1.07}, "shares_at_the_fermi_level_percent": {"Zr 4d": 76, "Pd 4d": 2, "the rest": 22}, "states_at_the_fermi_level_per_eV_per_atom_of_its_element": {"Zr 4d": 0.6, "Pd 4d": 0.12, "Zn 3d": 0.008}}, "structure": {"cell": {"a": 4.512, "c": 16.43}, "sites": [["Zr", "4e", 0, 0, 0.2501], ["Zr", "8g", 0, 0.5, 0.1136], ["Pd", "2a", 0, 0, 0], ["Zn", "2b", 0, 0, 0.5]], "relaxed_in": "r²SCAN", "starting_structure": "a calculated one from the Alexandria database"}, "ground_state": {"method": "r²SCAN", "program": "our DFT code", "energy_above_hull_meV_per_atom": 31, "magnetic_order": "none"}, "notes_on_the_results": {"notes": ["Within 1.5 eV of the Fermi level the density of states, per eV and atom and averaged over about 0.1 eV, is highest (1.52) at +0.80 eV. Within 1.5 eV of the Fermi level it is lowest (0.57) at −0.05 eV."]}, "run_times": {"this_property": ["Our DFT code, r²SCAN single point with density of states (8 atoms, 8×8×8 k-mesh, 15×15×15 k-mesh for the density of states): 18 s on 16 vCPUs (AMD EPYC)."]}}